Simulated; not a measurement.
{"formula": "Pd2Cu3Au", "space_group": "P4/mmm", "property": "Mössbauer parameters", "of": {"nucleus": "197Au"}, "method": {"name": "r²SCAN", "program": "dft", "known_error": "Those of linear gold(I) were 11 to 38% too small, and those of square-planar gold(III) up to 1.9 mm/s off, most of all where the measured one is near zero."}, "notes": ["Spin–orbit coupling is left out, which can move the gradients at and beside Au. In our tests it moved some heavy elements' by next to nothing, and Bi's in Bi₂Se₃ by over half."], "caution": "The crystal's structure or ground state is in some doubt; see the notes after the results.", "values": {"sites": {"Au": {"isomer_shift_mm_per_s": null, "quadrupole_splitting_mm_per_s": -0.87, "Vzz_1e21_V_per_m2": -8.23, "asymmetry": 0, "Vzz_axis": "along c (towards a neighbouring Pd)"}}}, "structure": {"cell": {"a": 3.045, "c": 8.812}, "sites": [["Pd", "2g", 0, 0, 0.1637], ["Cu", "1c", 0.5, 0.5, 0], ["Cu", "2h", 0.5, 0.5, 0.3254], ["Au", "1b", 0, 0, 0.5]], "relaxed_in": "r²SCAN", "starting_structure": "a calculated one from the Alexandria database"}, "ground_state": {"method": "r²SCAN", "program": "dft", "energy_above_hull_meV_per_atom": 15, "magnetic_order": "none"}, "notes_on_the_results": {"notes": ["The parameters are for atoms at rest. Velocities are for the γ ray of 77.3 keV. The splitting has the sign of eQVzz, for the ground level's tabulated quadrupole moment Q of +547 mb (Stone, IAEA, INDC(NDS)-0833, 2021).", "At Au the isomer shift comes out as +1.36 mm/s.", "By Löwdin's projections in the DFT code, Au's d orbitals hold 9.76 electrons, and dxy + dx²−y² − (dxz + dyz)/2 − dz² is +0.01, with z along the axis of Vzz. These counts move charge from anions to cations, so they compare only between sites with like neighbours, and to about 0.03 electron. A positive imbalance makes Vzz more positive, but uneven p orbitals, which aren't counted, often outweigh it.", "The isomer shift is against a source in Pt, from the density at the nucleus by a straight line that is fitted to the measured shifts of 12 sites. It misses those by nearly a fifth of their range, so the shift isn't given as a value.", "The remaining notes are on the crystal's structure and ground state.", "The crystal's relaxation moved far from the starting structure.", "Another structure of this formula, one from Alexandria in space group Cmmm, lies 8 meV per atom below the crystal."]}, "run_times": {"this_property": ["r²SCAN single point with electric field gradients (6 atoms, 4,704 k-points): 69 s on 4 vCPUs (Intel Xeon).", "r²SCAN single point with electric field gradients on a coarser k-mesh as a check (6 atoms, 2,250 k-points): 52 s on 4 vCPUs (Intel Xeon).", "r²SCAN single point (6 atoms, 1,024 k-points): 18 s on 4 vCPUs (AMD EPYC).", "Together these used 9.3 vCPU-minutes."]}}